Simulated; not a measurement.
{"formula": "Pd3PtS4", "space_group": "P4_2/m", "property": "band gap", "method": {"name": "HSE06, without phonons or spin–orbit coupling, but for the values that name the coupling", "program": "dft", "known_error": "In our tests on nine compounds of Pd, Pt or Ir without moments, none an oxide, fluoride or chloride, HSE06 missed the measured gap by 0.3 eV on average, either way."}, "notes": ["The change that spin–orbit coupling makes to the gap is from HSE06 made self-consistent with it.", "The remaining notes are on the crystal's structure and ground state.", "The ground state's two gaps alone don't show whether spin–orbit coupling has inverted the bands."], "values": {"band_gap_eV": 0.87, "gap_type": "direct", "valence_top_at": "Γ", "conduction_bottom_at": "Γ", "least_direct_gap_eV": 0.87, "band_gap_with_spin_orbit_eV": 0.76, "least_direct_gap_with_spin_orbit_eV": 0.76}, "structure": {"cell": {"a": 6.455, "c": 6.647}, "sites": [["Pd", "2c", 0, 0.5, 0], ["Pd", "4j", 0.47, 0.2549, 0], ["Pt", "2e", 0, 0, 0.25], ["S", "8k", 0.1925, 0.3057, 0.2285]], "relaxed_in": "r²SCAN", "starting_structure": "a calculated one, made by putting other elements into a structure from the Materials Project or the Crystallography Open Database and relaxing it with the learned potential PET-OMat"}, "ground_state": {"method": "r²SCAN", "program": "dft", "energy_above_hull_meV_per_atom": 4, "band_gap_eV": 0.18, "band_gap_with_spin_orbit_eV": 0.07, "magnetic_order": "none"}, "run_times": {"this_property": ["HSE06 single point with band energies, 4 runs (16 atoms): from 25 s (3×3×3 k-mesh, bands at 5 k-points) to 43 s (54 k-points, bands at 6 k-points) on 16 vCPUs (AMD EPYC), summing to 2.3 min.", "HSE06 single point, 2 runs (16 atoms): 31 s (3×3×3 k-mesh) and 54 s (54 k-points) on 16 vCPUs (AMD EPYC).", "HSE06+SOC single point (16 atoms, 54 k-points): 1.8 min on 32 vCPUs (AMD EPYC).", "HSE06+SOC single point with band energies (16 atoms, 54 k-points, bands at 3 k-points): 3.7 min on 32 vCPUs (AMD EPYC).", "Together these used 3.9 vCPU-hours."]}}